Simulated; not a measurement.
{"material": "amorphous SiO₂/largely crystalline HfO₂ with an oxide layer of 75% Sm and 25% Ti", "family": "dipole layers between amorphous silica and largely crystalline hafnia", "design": {"dopant": "Ti", "codopant": "Sm", "share": 75}, "added_cations_1e14_per_cm2": {"Sm": 5.44, "Ti": 1.81}, "method": "Learned potentials made this structure. NEP89 quenched the two films, and PET-MAD relaxed them, and then, with every mass set to 25 u, melted the middle of the stack at 5000 K, held it at 3200 K for 4.5 ps, cooled it to 1400 K in 9 ps and then to 100 K, and relaxed it. r²SCAN in our DFT code at 500 eV (PAW, Γ point, dipole correction) then relaxed it for up to 12 steps, towards 0.12 eV/Å. Atoms tagged 0 stayed where the potentials put them, and those tagged 2 moved as one body. The undoped stacks' and crystalline oxides' values were calculated beforehand in our DFT code, with the same PAW files. A threshold shift is the vacuum step of a blank, which is the same stack with a layer of HfO₂, less this stack's. The learned potential is poor for open 4f shells, so it melted Y in place of Sm, and only the DFT relaxation tells the two apart. There Sm is trivalent, with its 4f electrons held in the core, so their levels are left out of the gap.", "check_against_measurements": "This method missed its check: for six elements, differences between mean shifts were 0.32 V off, where 0.25 was allowed and predicting no change gives 0.44. That supports a large change's direction, and not its size. The other quantities are unchecked. No measured shift was compared for Sm. Measured with Ti alone, in other stacks: about +0.25 V for 1 nm of its oxide (Maeng et al., Applied Physics Letters 96, 082905, 2010).", "limits": "There is no silicon channel, gate metal or fixed charge, and the layer was put at the interface by hand. The potentials have no explicit long-range electrostatics. PET-MAD's energies favour large dipoles more than r²SCAN's do, so it probably exaggerates differences between layers. The slab's free faces can set its gap. The melt's height is fixed by an assumed volume for each oxide, which the added thickness mostly repeats.", "note": "This is one small glass. Its step scatters from glass to glass by 0.6 to 1.2 V, depending on the layer, so only the mean of many is a prediction. A state's shares are as our DFT code divides it among the atoms, and another division would give other shares.", "caution": "Some of these results are doubtful; see the notes after them.", "zero_of_the_shifts": "The blank only adds HfO₂ to HfO₂, which should shift nothing, yet its vacuum step lies 0.26 ± 0.05 V from that of the stack with no layer, for an unknown cause. So the zero of these shifts is unsure by about that much, and those from the blank were mostly more negative than the measured ones.", "threshold_shift_of_all_cells_V": {"mean": -0.375, "standard_error": 0.073, "cells": 128, "mean_from_the_stack_with_no_layer": -0.11}, "r2SCAN": {"vacuum_step_hafnia_less_silica_eV": -0.912, "slab_gap_eV": 3.188, "highest_filled_state_shares": {"Si": 0.03, "O": 0.95, "Hf": 0.01, "Sm": 0.01, "Ti": 0.0}, "lowest_empty_state_shares": {"Si": 0.01, "O": 0.19, "Hf": 0.02, "Sm": 0.01, "Ti": 0.77}, "threshold_shift_V": -0.715, "largest_force_left_eV_per_angstrom": 0.028, "dopants": {"Sm": {"effective_coordination_number": 5.61, "oxygen_bond_angstrom": 2.337, "share_of_its_oxygens_on_Si": 0.56, "share_of_its_oxygens_on_Hf": 0.41}, "Ti": {"effective_coordination_number": 4.01, "oxygen_bond_angstrom": 1.869, "share_of_its_oxygens_on_Si": 0.25, "share_of_its_oxygens_on_Hf": 0.38}}, "Si_O_Si_bridges": 40, "oxygens_on_one_Si": 16, "O_O_bonds": 0}, "structure_from_the_learned_potentials": {"cell_angstrom": [10.5, 10.5, 29.0], "elements": "Si Si O O Si O O Si O Si Si Si O O O O Si Si O O O O Si O O O O O Si O Si O O O O O Si O Si O Si O O O O O O O O O Si O Si Si Si Si O Si O O O O O Si Si O O O O O O Si O O O O O O Hf O O O O O Hf O O Hf O Hf O O Hf O O O Hf Hf O Hf Hf O O Hf O O O O Hf Hf O Hf Hf Hf O O O O Hf O O O O O O O Hf O Hf Hf O O Hf O O O O Hf Hf Hf O Hf O O Sm O O O O Sm O Sm Ti O O Sm O Sm O O Ti O Sm O O", "tags": "100111101110010111010010101001011010100111000111111010001110000100111010112212212112222221111121121222211212222121211112221111112122212121211122111111111111111111111", "positions_angstrom": [[9.14, 6.619, 16.844], [10.06, 7.42, 6.141], [2.42, 7.739, 7.279], [3.971, 7.579, 9.398], [8.322, 1.036, 11.568], [0.442, 3.42, 9.242], [6.31, 5.894, 9.63], [6.4, 3.985, 6.687], [2.901, 2.694, 11.724], [5.097, 7.081, 12.966], [6.651, 2.486, 13.794], [7.18, 6.887, 5.835], [9.618, 8.591, 7.193], [6.283, 3.189, 9.909], [2.889, 2.609, 8.204], [0.371, 9.447, 9.484], [9.928, 3.58, 10.512], [7.168, 4.492, 9.459], [6.654, 5.325, 5.745], [0.22, 1.458, 15.9], [2.307, 5.9, 5.484], [6.117, 7.909, 5.104], [4.734, 6.228, 9.978], [0.992, 3.598, 6.678], [4.061, 4.726, 9.755], [8.722, 7.001, 5.275], [9.42, 7.674, 10.84], [6.251, 1.048, 8.251], [8.091, 9.01, 7.558], [7.864, 7.637, 16.702], [3.432, 8.661, 8.13], [9.09, 10.077, 11.523], [2.038, 0.577, 10.462], [0.709, 1.144, 8.125], [0.186, 7.053, 16.644], [4.889, 4.062, 7.257], [0.265, 4.88, 13.243], [2.571, 5.163, 7.958], [4.986, 8.916, 5.729], [4.55, 1.207, 10.3], [1.458, 0.057, 9.066], [7.086, 0.792, 10.59], [0.806, 8.001, 5.237], [0.138, 6.085, 6.902], [6.625, 2.439, 6.106], [7.81, 3.264, 14.643], [7.601, 1.421, 12.958], [1.73, 5.578, 13.431], [4.508, 6.164, 14.193], [8.61, 4.502, 10.181], [3.611, 9.527, 13.589], [2.778, 10.134, 8.122], [9.431, 9.11, 10.175], [1.266, 2.675, 8.012], [3.678, 4.028, 8.324], [6.469, 0.862, 6.626], [4.692, 6.194, 11.622], [3.264, 1.214, 11.311], [5.956, 3.813, 13.066], [7.447, 4.266, 7.887], [7.717, 10.283, 6.57], [4.834, 8.659, 7.335], [3.55, 8.438, 5.042], [6.005, 1.587, 9.751], [1.484, 5.181, 6.732], [7.299, 7.582, 7.32], [0.22, 4.257, 11.736], [8.208, 9.379, 9.12], [9.361, 2.129, 10.99], [5.354, 0.035, 5.702], [5.562, 1.873, 14.756], [2.321, 7.546, 5.665], [4.251, 8.389, 12.627], [5.948, 6.287, 18.788], [3.743, 4.465, 23.906], [6.188, 7.959, 23.954], [7.938, 1.132, 20.32], [6.508, 6.207, 22.142], [7.625, 0.959, 22.422], [0.598, 9.698, 16.903], [3.787, 6.204, 21.946], [0.173, 3.08, 17.985], [2.531, 8.23, 20.124], [9.042, 9.707, 21.945], [7.626, 4.458, 22.428], [8.996, 7.96, 23.903], [3.742, 0.96, 23.897], [2.376, 7.956, 22.424], [6.183, 0.955, 23.947], [1.675, 4.386, 18.565], [2.586, 10.108, 18.275], [9.82, 9.13, 14.299], [9.068, 9.861, 19.84], [5.199, 0.846, 20.024], [8.99, 0.961, 23.898], [7.711, 9.991, 18.34], [3.955, 9.907, 16.632], [10.29, 6.207, 23.531], [1.134, 6.291, 18.938], [2.377, 4.458, 22.428], [5.041, 9.705, 23.526], [6.507, 2.709, 22.14], [1.262, 9.708, 22.144], [6.762, 4.596, 18.375], [2.735, 2.48, 18.184], [6.187, 4.454, 23.958], [2.632, 4.879, 16.895], [9.035, 2.712, 21.946], [5.039, 6.206, 23.534], [2.373, 0.959, 22.426], [3.786, 2.715, 21.947], [9.893, 6.301, 20.012], [7.628, 7.957, 22.427], [3.855, 2.506, 19.907], [1.258, 6.207, 22.137], [10.333, 0.87, 19.286], [5.992, 4.481, 16.49], [10.305, 8.33, 19.483], [9.286, 2.809, 19.758], [8.994, 4.465, 23.904], [3.79, 9.705, 21.941], [1.256, 2.708, 22.136], [2.631, 0.936, 20.384], [5.077, 9.04, 18.374], [0.013, 4.387, 20.138], [1.075, 0.84, 13.604], [1.182, 1.092, 17.702], [3.05, 3.277, 14.546], [10.289, 9.707, 23.533], [1.458, 8.2, 18.158], [0.938, 7.955, 23.954], [0.932, 0.959, 23.955], [5.038, 2.708, 23.532], [5.452, 3.137, 18.791], [0.937, 4.455, 23.954], [7.827, 4.26, 20.206], [3.746, 7.958, 23.896], [3.78, 9.747, 19.886], [10.288, 2.708, 23.53], [6.809, 7.999, 18.433], [8.004, 2.68, 18.045], [6.576, 1.182, 18.617], [6.512, 9.706, 22.134], [9.036, 6.209, 21.945], [4.364, 2.872, 16.298], [9.495, 5.866, 13.469], [7.802, 8.081, 20.224], [6.697, 7.16, 13.203], [2.784, 4.212, 20.219], [6.921, 5.275, 14.666], [2.669, 0.965, 15.972], [2.472, 6.394, 15.396], [0.657, 9.981, 14.939], [4.638, 9.581, 14.838], [0.274, 3.624, 14.361], [8.838, 7.823, 12.858], [8.753, 5.279, 16.028], [3.732, 4.298, 12.721], [8.771, 6.047, 18.397], [5.202, 0.909, 17.204], [1.573, 2.157, 14.624], [2.977, 7.995, 16.815], [9.323, 3.158, 16.092], [3.565, 0.322, 12.637], [2.188, 9.004, 14.264]]}, "structure_after_r2SCAN": {"cell_angstrom": [10.5, 10.5, 29.0], "elements": "Si Si O O Si O O Si O Si Si Si O O O O Si Si O O O O Si O O O O O Si O Si O O O O O Si O Si O Si O O O O O O O O O Si O Si Si Si Si O Si O O O O O Si Si O O O O O O Si O O O O O O Hf O O O O O Hf O O Hf O Hf O O Hf O O O Hf Hf O Hf Hf O O Hf O O O O Hf Hf O Hf Hf Hf O O O O Hf O O O O O O O Hf O Hf Hf O O Hf O O O O Hf Hf Hf O Hf O O Sm O O O O Sm O Sm Ti O O Sm O Sm O O Ti O Sm O O", "tags": "100111101110010111010010101001011010100111000111111010001110000100111010112212212112222221111121121222211212222121211112221111112122212121211122111111111111111111111", "positions_angstrom": [[9.558, 6.872, 16.863], [10.06, 7.42, 6.141], [2.42, 7.739, 7.279], [3.978, 7.604, 9.386], [8.412, 1.102, 11.542], [0.478, 3.458, 9.233], [6.341, 5.919, 9.56], [6.4, 3.985, 6.687], [2.899, 2.72, 11.738], [5.289, 7.203, 12.931], [6.909, 2.61, 13.79], [7.18, 6.887, 5.835], [9.618, 8.591, 7.193], [6.3, 3.227, 9.907], [2.889, 2.609, 8.204], [0.407, 9.458, 9.453], [9.986, 3.655, 10.512], [7.201, 4.518, 9.453], [6.654, 5.325, 5.745], [0.601, 1.669, 16.008], [2.307, 5.9, 5.484], [6.117, 7.909, 5.104], [4.786, 6.277, 9.944], [0.992, 3.598, 6.678], [4.082, 4.773, 9.755], [8.722, 7.001, 5.275], [9.506, 7.723, 10.853], [6.251, 1.048, 8.251], [8.091, 9.01, 7.558], [8.299, 7.92, 16.755], [3.432, 8.661, 8.13], [9.184, 10.148, 11.473], [2.087, 0.582, 10.467], [0.709, 1.144, 8.125], [0.6, 7.315, 16.649], [4.889, 4.062, 7.257], [0.456, 5.009, 13.2], [2.571, 5.163, 7.958], [4.986, 8.916, 5.729], [4.587, 1.261, 10.297], [1.486, 0.078, 9.072], [7.16, 0.866, 10.58], [0.806, 8.001, 5.237], [0.138, 6.085, 6.902], [6.625, 2.439, 6.106], [8.143, 3.372, 14.55], [7.745, 1.45, 12.958], [1.91, 5.729, 13.33], [4.778, 6.265, 14.165], [8.645, 4.54, 10.167], [3.804, 9.653, 13.642], [2.778, 10.134, 8.122], [9.475, 9.132, 10.145], [1.266, 2.675, 8.012], [3.678, 4.028, 8.324], [6.469, 0.862, 6.626], [4.858, 6.339, 11.577], [3.302, 1.253, 11.313], [6.229, 3.907, 13.008], [7.447, 4.266, 7.887], [7.717, 10.283, 6.57], [4.834, 8.659, 7.335], [3.55, 8.438, 5.042], [6.044, 1.621, 9.747], [1.484, 5.181, 6.732], [7.299, 7.582, 7.32], [0.287, 4.359, 11.71], [8.222, 9.38, 9.12], [9.45, 2.196, 10.985], [5.354, 0.035, 5.702], [5.842, 2.065, 14.808], [2.321, 7.546, 5.665], [4.399, 8.496, 12.679], [6.404, 6.597, 18.853], [4.251, 4.786, 23.996], [6.697, 8.28, 24.044], [8.41, 1.434, 20.413], [7.016, 6.529, 22.232], [8.133, 1.281, 22.512], [0.992, 9.963, 17.077], [4.296, 6.525, 22.036], [0.611, 3.335, 18.08], [3.01, 8.534, 20.212], [9.55, 10.028, 22.035], [8.134, 4.78, 22.518], [9.504, 8.281, 23.993], [4.25, 1.281, 23.987], [2.885, 8.278, 22.514], [6.692, 1.276, 24.037], [2.106, 4.661, 18.661], [3.057, 10.405, 18.362], [10.057, 9.397, 14.49], [9.535, 10.152, 19.929], [5.665, 1.146, 20.131], [9.498, 1.283, 23.988], [8.176, 10.289, 18.43], [4.385, 10.193, 16.704], [10.798, 6.528, 23.621], [1.562, 6.573, 18.984], [2.885, 4.78, 22.518], [5.55, 10.026, 23.616], [7.015, 3.031, 22.23], [1.77, 10.029, 22.234], [7.216, 4.903, 18.475], [3.181, 2.76, 18.293], [6.696, 4.776, 24.048], [3.002, 5.107, 16.936], [9.544, 3.034, 22.036], [5.547, 6.527, 23.624], [2.882, 1.28, 22.516], [4.295, 3.036, 22.037], [10.309, 6.572, 20.068], [8.136, 8.278, 22.518], [4.315, 2.821, 20.008], [1.766, 6.528, 22.227], [10.805, 1.155, 19.408], [6.515, 4.714, 16.577], [10.759, 8.604, 19.591], [9.76, 3.1, 19.856], [9.502, 4.786, 23.994], [4.298, 10.026, 22.031], [1.765, 3.029, 22.226], [3.111, 1.24, 20.474], [5.541, 9.327, 18.456], [0.489, 4.682, 20.221], [1.369, 0.949, 13.722], [1.629, 1.376, 17.8], [3.314, 3.453, 14.566], [10.797, 10.028, 23.623], [1.939, 8.481, 18.292], [1.447, 8.276, 24.044], [1.441, 1.28, 24.045], [5.547, 3.029, 23.623], [5.912, 3.45, 18.919], [1.445, 4.776, 24.044], [8.34, 4.618, 20.29], [4.254, 8.279, 23.986], [4.256, 10.058, 19.972], [10.796, 3.029, 23.621], [7.277, 8.303, 18.498], [8.43, 2.964, 18.187], [7.013, 1.466, 18.72], [7.021, 10.027, 22.224], [9.544, 6.531, 22.035], [4.705, 3.196, 16.394], [9.677, 5.988, 13.47], [8.266, 8.369, 20.295], [6.886, 7.362, 13.119], [3.252, 4.526, 20.297], [7.29, 5.46, 14.588], [3.042, 1.192, 16.074], [2.681, 6.67, 15.392], [0.949, 10.172, 15.107], [4.869, 9.8, 14.846], [0.547, 3.763, 14.32], [9.057, 8.073, 12.943], [9.174, 5.542, 16.033], [3.929, 4.378, 12.63], [9.222, 6.303, 18.417], [5.648, 1.189, 17.298], [1.856, 2.344, 14.66], [3.386, 8.28, 16.889], [9.6, 3.346, 16.165], [3.7, 0.394, 12.628], [2.411, 9.11, 14.352]]}, "notes_on_the_results": {"known_limit": "Where our DFT code holds a lanthanide's 4f shell in the core, it uses pslibrary's PAW files with an added f projector. That projector was set by agreement with VASP, so a repeat in VASP isn't wholly independent. "}, "run_times": ["melt and quench of 2 cells with the learned potential PET-MAD, 64 runs (165 atoms): 2,816 to 5,030 s each on 4 vCPUs (AMD EPYC, Intel Xeon).", "r²SCAN relaxation in our DFT code, 128 runs (165 atoms): 167 to 1,316 s each on 16 vCPUs (AMD EPYC, Intel Xeon).", "HSE06 single point in our DFT code, 4 runs (165 atoms): 504 to 948 s each on 16 vCPUs (AMD EPYC, Intel Xeon)."]}